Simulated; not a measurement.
{"formula": "K2Zn6O7", "space_group": "P4_2/mnm", "property": "refractive index and optical absorption", "method": {"name": "r²SCAN by independent particles, moved to HSE06's gap, without excitons, local fields, phonons or spin–orbit coupling", "program": "dft", "known_error": "In our tests on 54 crystals with direct gaps over 1.2 eV, it missed the refractive index measured below the gap by 3% on average, while Abbe numbers were about a quarter too high, and absorption near the edge was often only half the measured."}, "notes": ["The onsets share the error of HSE06's gap. In our tests on 31 oxides and halides of Zn, Cd, Ga, In, Ge, Sn or Sb, HSE06's gap was nearly always narrower than the measured one, by 0.55 eV on average.", "The remaining notes are on the crystal's structure and ground state.", "The gap of an oxide of Zn, Cd, In or tetravalent Sn in r²SCAN is often half the real one."], "structure": {"cell": {"a": 10.823, "c": 3.318}, "sites": [["K", "4f", 0.3579, 0.3579, 0], ["Zn", "4f", 0.1214, 0.1214, 0], ["Zn", "8i", 0.1521, 0.5869, 0], ["O", "2a", 0, 0, 0], ["O", "4g", 0.3075, 0.6925, 0], ["O", "8i", 0.0042, 0.6878, 0]], "relaxed_in": "r²SCAN", "starting_structure": "a measured one from the Crystallography Open Database"}, "values": {"refractive_index_at_long_wavelengths": 1.88, "electronic_permittivity": 3.53, "refractive_index_at_589_nm": 1.94, "refractive_index_at_589_nm_by_polarisation": {"across c": 1.93, "along c": 1.96}, "birefringence_at_long_wavelengths": 0.006, "birefringence_at_589_nm": 0.027, "abbe_number": null, "onset_of_direct_absorption_at_1_per_μm_eV": 2.7, "onset_above_band_gap_eV": 0.14, "onset_of_direct_absorption_at_10_per_μm_eV": 3.84, "direct_absorption_at_589_nm_per_μm": 0, "efficiency_of_an_ideal_solar_cell_0.5_μm_thick_by_direct_absorption_percent": 8.2}, "ground_state": {"method": "r²SCAN", "program": "dft", "energy_above_hull_meV_per_atom": 6, "magnetic_order": "none"}, "notes_on_the_results": {"notes": ["Every transition is moved up by 1.16 eV, which makes the least direct gap 2.56 eV, as in HSE06. That is also its band gap.", "The transition across r²SCAN's least direct gap, at Γ, is weak: its Kane energy 2|p|²/m is 0.59 eV, as a mean over polarisations (0.00 across c and 1.8 along c). The first transition at that point whose mean Kane energy is 1 eV or more lies 0.61 eV higher.", "Some polarisation reaches 1 per μm at 2.58 eV, and at 3.16 eV all of them do, a spread of 0.59 eV. By axis, it is first reached at 3.16 eV across c and 2.58 eV along c.", "Up to 10 eV, the mean ε₂, smoothed by 0.1 eV, has peaks of 1.3 at 4.5 eV and 2.7 at 9.0 eV.", "The mean index rises by 0.0840 from 656 to 486 nm, for an Abbe number of 11.2, which doesn't count, since the crystal absorbs at or near those wavelengths.", "Sunlight (AM1.5G) offers 5.5 mA/cm² above the band gap of 2.56 eV, of which a film 500 nm thick on a mirror, with no reflection at its front, absorbs 3.9. With only the radiative loss of a perfect absorber with that gap, a film's efficiency would be 8.2%.", "The remaining notes are on the crystal's structure and ground state.", "The crystal's relaxation began in space group P4_2nm with 30 atoms in the primitive cell, and ended within 0.03 Å of the higher symmetry of space group P4_2/mnm."]}, "run_times": {"this_property": ["HSE06 single point with band energies (30 atoms, 72 k-points, bands at 2 k-points): 2.4 min on 16 vCPUs (AMD EPYC).", "r²SCAN single point with independent-particle optics, 2 runs (30 atoms, 40 k-points): 55 s (1 k-point for the optics, 38 empty bands) and 14 min (86 empty bands, k·p interpolation between the k-points) on 4 vCPUs.", "Together these used 98 vCPU-minutes."]}}